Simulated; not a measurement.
{"formula": "VWMo", "space_group": "I4mm", "property": "Bader charges", "method": {"name": "r²SCAN, with Bader's analysis of the density", "program": "our DFT code", "known_error": "In our tests on over 100 crystals, our DFT code's and VASP's mean charges of an element differed by 0.01 e in the median, and by about 0.3 e at most, in perchlorates, where our DFT code's match a calculation with all the electrons."}, "notes": ["A Bader charge is not an oxidation state: in a salt it's usually smaller, and in an alloy it also counts how the atoms share the space.", "Our own script averages the atoms' charges, and gives any maximum of the density on a bond between two like atoms of a non-metal or metalloid to those atoms.", "Electrons between the atoms, as in an electride, count as an atom's unless the density has a maximum there.", "The values leave out spin–orbit coupling."], "structure": {"cell": {"a": 3.098, "c": 9.276}, "sites": [["V", "2a", 0, 0, 0], ["W", "2a", 0, 0, 0.3335], ["Mo", "2a", 0, 0, 0.6639]], "relaxed_in": "r²SCAN", "starting_structure": "a calculated one from the Open Quantum Materials Database"}, "values": {"mean_charges_e": {"V": 0.74, "W": -0.47, "Mo": -0.27}, "mean_basin_volumes_Å3": {"V": 10.5, "W": 17.8, "Mo": 16.2}}, "ground_state": {"method": "r²SCAN", "program": "our DFT code", "energy_above_hull_meV_per_atom": 0, "magnetic_order": "none"}, "run_times": {"this_property": ["Our DFT code, r²SCAN single point with Bader charges (3 atoms, 4,500 k-points): 19 s on 4 vCPUs (AMD EPYC)."]}}